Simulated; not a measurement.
{"formula": "Mn8N", "space_group": "I4/mmm", "property": "optical response and colour of a metal", "method": {"name": "r²SCAN", "program": "dft", "known_error": "In our tests on 21 metals, its reflectance near 633 nm missed the measured one by 4 percentage points in the median, but by 19 to 28 in copper, TiN and AuAl₂, and in an earlier test by 38 in VN."}, "notes": ["The spectrum is that of independent particles, without local fields or spin–orbit coupling. The free electrons' damping isn't calculated, but taken as 0.1 eV. The transitions between bands are smeared by 0.1 eV, and their lifetimes, which would smooth peaks and dips, are left out.", "A reflectance is a flat surface's at normal incidence, and the colour is that of its mirror reflection in daylight. They and ε are means over polarisations. The film is free-standing and has that mean ε, and the sunlight is AM1.5G. The sphere is far smaller than the wavelength, and a value for a range is a mean over photon energy. The dip is the lowest clear local minimum from 390 to 750 nm, and its place is only rough.", "These are the figures of the magnetic order that is given, and can change much with that order. The plasma energy and colour can be far off if the moments are false.", "The lowest plasmon is taken as the first energy at which ε₁ rises through zero with an ε₂ under 2, or under 5 if that zero is sharp. The strongest peak of energy loss can lie far higher. Over 8 eV ε₁ often grazes zero, so the plasmon can be many eV wide, and another zero could have counted. Its energy hasn't been tested against measurement.", "The remaining notes are on the crystal's structure and ground state.", "r²SCAN can give a metal moments that are too large, or that the real one lacks, and can choose the wrong order.", "r²SCAN's large moments on Mn made several metals' volumes over 5% too large in our tests."], "caution": "The crystal's structure or ground state is in some doubt; see the notes after the results.", "values": {"unscreened_plasma_energy_of_free_electrons_eV": 3.35, "polarisation_of_plasmon_and_onset": "none, as they are those of the mean ε", "lowest_plasmon_eV": 14.61, "interband_onset_eV": null, "reflectance_percent": {"450 nm": 38, "550 nm": 43, "633 nm": 42, "650 nm": 43}, "permittivity_at_633_nm": {"ε1": 2.9, "ε2": 12}, "dip_in_reflectance": {"wavelength_nm": 480, "reflectance_percent": 37}, "interband_ε2": {"0.5 eV": 69, "0.75 eV": 25, "1 eV": 19, "1.25 eV": 14, "1.5 eV": 15, "2 eV": 12, "3 eV": 10, "5 eV": 12}, "colour_CIELAB": {"L*": 71, "a*": 0, "b*": 5, "C*": 5}, "sunlight_absorbed_by_an_opaque_piece_percent": 51, "daylight_through_a_10_nm_film_percent": 35, "width_of_hyperbolic_range_eV": 0.0, "absorption_of_a_small_sphere_in_water_um2_per_um3": {"400 to 700 nm": 17, "700 to 1350 nm": 8.6}, "mean_interband_ε2_from_800_to_2500_nm": 23}, "structure": {"cell": {"a": 6.128, "c": 6.517}, "sites": [["Mn", "4d", 0, 0.5, 0.25], ["Mn", "4e", 0, 0, 0.2977], ["Mn", "8h", 0.2362, 0.2362, 0], ["N", "2a", 0, 0, 0]], "relaxed_in": "r²SCAN", "starting_structure": "a guess, made by putting other elements into another crystal's structure, and relaxing or resizing it with learned potentials"}, "ground_state": {"method": "r²SCAN", "program": "dft", "energy_above_hull_meV_per_atom": 14, "magnetic_order": "ferrimagnetic"}, "notes_on_the_results": {"notes": ["The free electrons' plasma energy is 3.35 eV (3.4 across c and 3.3 along c). The mean ε₁ first rises through zero at 1.32 eV, but with an ε₂ of 14 that is too damped to count as a plasmon. The lowest zero that is sharp, or has little loss, is the plasmon at 14.61 eV.", "Up to 8 eV, the mean ε₂ of the transitions between bands has a local peak of 12 at 4.2 eV. It is already over 1 at 0.3 eV, the lowest energy that is looked at, so no onset is given. A clear window, in which it stays under 1 just above the plasmon, is looked for only where the plasmon lies under 5 eV.", "At 633 nm, depending on the polarisation, it reflects 44% across c and 39% along c, a contrast of 5 points.", "The absorption of a small sphere of it in water has no strong, clear peak between 0.5 and 5 eV, but rises to 45 μm² per μm³ by 5 eV. The sphere's plasmon needs ε₁ near −3.5 and a small ε₂.", "From 4.57 eV to 4.78 eV, ε₁ is negative for one polarisation and positive for another, and that is the widest of several such stretches. But to count as hyperbolic it has to be larger in size than ε₂ in both, and no such range is 0.05 eV wide. Within that stretch it comes nearest at 4.76 eV, where ε is −0.33 + 11i across c and 0.40 + 13i along c.", "The remaining notes are on the crystal's structure and ground state.", "The crystal's relaxation moved far from the starting structure.", "The crystal's relaxation began in space group Fm-3m with 9 atoms in the primitive cell, and didn't keep that symmetry.", "Against the structure on which the magnetic orders were first compared, the lowest one's relaxation strains the crystal by up to 17.3% and shifts atoms by up to 0.35 Å."]}, "run_times": {"this_property": ["r²SCAN single point with independent-particle optics (9 atoms, 9×9×9 k-mesh, 79 empty bands, spin-polarised): 33 min on 4 vCPUs (AMD EPYC)."]}}